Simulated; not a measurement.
{"formula": "BaSrMgTeO6", "space_group": "F-43m", "property": "elastic stiffness", "method": {"name": "r²SCAN, from the stresses under strains of about 1% with the atoms relaxed, at 0 K", "program": "dft", "known_error": "In our tests of r²SCAN on semiconductors and insulators without moments, the bulk modulus was typically 6% from the measured one (167 crystals), and the shear modulus 4%, mostly too high (57)."}, "notes": ["The constants are the independent ones, in Voigt's notation.", "The first three moduli are a polycrystal's, as Hill's means of Reuss's and Voigt's bounds, and they give the sound speeds and the Debye temperature. The hydrostatic bulk modulus is a single crystal's, in the limit of zero pressure. The minimum conductivity is Cahill's estimate of what vibrations alone would carry in the same solid fully disordered, at high temperature, and isn't the crystal's.", "An elastically stable crystal can still have unstable vibrations.", "The values leave out spin–orbit coupling.", "The remaining notes are on the crystal's structure and ground state.", "The gap in r²SCAN is typically 20 to 30% too narrow, by our tests."], "structure": {"cell": {"a": 8.035}, "sites": [["Ba", "4a", 0, 0, 0], ["Sr", "4b", 0.5, 0.5, 0.5], ["Mg", "4c", 0.25, 0.25, 0.25], ["Te", "4d", 0.75, 0.75, 0.75], ["O", "24g", 0.5102, 0.25, 0.25]], "relaxed_in": "r²SCAN", "starting_structure": "a calculated one from the Materials Project"}, "values": {"bulk_modulus_GPa": 131, "shear_modulus_GPa": 86.0, "young_modulus_GPa": 212, "poisson_ratio": 0.23, "elastically_stable": true, "elastic_constants_GPa": {"C11": 221, "C12": 85.2, "C44": 101}, "density_g_per_cm3": 6.05, "hydrostatic_bulk_modulus_GPa": 131, "bulk_modulus_bounds_GPa": [131, 131], "shear_modulus_bounds_GPa": [84.5, 87.6], "universal_anisotropy_index": 0.19, "bulk_over_shear_modulus": 1.52, "young_moduli_along_x_y_z_GPa": [174, 174, 174], "linear_compressibilities_along_x_y_z_per_TPa": [2.55, 2.55, 2.55], "longitudinal_sound_speed_km_per_s": 6.37, "transverse_sound_speed_km_per_s": 3.77, "mean_sound_speed_km_per_s": 4.18, "debye_temperature_K": 529, "minimum_lattice_thermal_conductivity_W_per_m_K": 1.4}, "ground_state": {"method": "r²SCAN", "program": "dft", "energy_above_hull_meV_per_atom": 11, "magnetic_order": "none"}, "run_times": {"this_property": ["r²SCAN relaxation in a fixed cell for the elastic constants, 2 runs (10 atoms, 5×5×5 k-mesh, 6 steps): 36 s each on 4 vCPUs (Intel Xeon)."]}}